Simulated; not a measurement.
{"formula": "Ba4Bi2O", "space_group": "I4mm", "property": "point defect", "of": {"defect": "Ba vacancy", "site": ["Ba", "4b", 0, 0.5, 0.1632]}, "method": {"name": "r²SCAN+rVV10 supercell at one k-point, searched from several starting structures in PBEsol, corrected for its size, and set against HSE06's band edges", "program": "VASP 6.6.1, with our DFT code for the band edges and the permittivity, and pydefect 0.10.1 for the correction", "known_error": "This sort of defect wasn't checked systematically, but donors' levels deeper than 0.1 eV were 0.4 eV from measured ones on average, and anion vacancies' 0.6 eV, and localised holes were up to 0.8 eV too deep; formation energies were 0.5 eV off for Schottky and Frenkel pairs, nearly all in halides, and a like calculation of neutral oxygen vacancies was 0.8 eV off."}, "notes": ["Charges from +2 to −2 were calculated, in a supercell of 56 atoms whose images lie 10.5 Å apart. There, at one mean-value k-point, away from Γ, VASP relaxed 24 defect structures with PBEsol, and then, with r²SCAN+rVV10, the best at each charge that the defect held. A relaxation stops, often at its first step in the second functional, once it is predicted to gain under 4 meV more in the first or 8 meV in the second, and that gain is counted. One that runs out of steps may have up to 50 meV left. The size correction (after Kumagai and Oba) uses a static permittivity of 19 to 24 by axis. Of three sites it is on the one that is lowest at a charge of −2, by 0.48 and 0.52 eV in PBEsol. Its other charges were started only there, and on another site its levels may differ.", "At a charge of 0 or above, the vacancy's holes can bond the anions around it in many ways. So further starting structures brought those anions together, or moved one towards the empty site. The most promising new structures, if any, were also relaxed in r²SCAN+rVV10, and count where it finds them clearly lower. A still lower one isn't ruled out.", "The remaining notes are on the crystal's structure and ground state.", "The ground state's two gaps alone don't show whether spin–orbit coupling has inverted the bands.", "Without spin–orbit coupling, the gap in r²SCAN+rVV10 of a compound of Pb, Bi or Po can be far wider than the real one, as it is in PbTe and Bi₂Te₃.", "With spin–orbit coupling a gap in r²SCAN+rVV10 is usually too narrow, unless the bands are inverted, so it needn't be nearer the real one than the gap without."], "caution": "Some of these results are doubtful; see the notes after them.", "values": {"host_band_gap_eV": 1.07, "stable_charges": [0, -1, -2], "further_charges_may_be_stable": true, "transition_levels": [{"charges": "0/-1", "above_valence_band_eV": null, "below_conduction_band_eV": null}, {"charges": "-1/-2", "above_valence_band_eV": 0.09, "below_conduction_band_eV": 0.98}], "formation_energy_with_fermi_level_at_valence_band_top_eV": {"0": null, "-1": 1.61, "-2": 1.7}, "formation_energy_with_fermi_level_in_mid_gap_eV": 0.63, "growth_for_these_energies": {"favours_the_defect": "most", "chemical_potentials_from_elements_at_0_K_eV": {"Ba": -1.82}, "in_equilibrium_with": ["solid Ba₁₁Bi₁₀ (structure by analogy)", "solid Ba₂BiO from our own calculations"]}, "opposite_growth": {"chemical_potentials_from_elements_at_0_K_eV": {"Ba": 0.0}, "in_equilibrium_with": ["elemental Ba"], "adds_to_formation_energy_eV": 1.82}, "unpaired_electrons": {"-1": 1, "-2": 0}}, "structure": {"cell": {"a": 5.26, "c": 18.766}, "sites": [["Ba", "2a", 0, 0, 0], ["Ba", "2a", 0, 0, 0.3436], ["Ba", "4b", 0, 0.5, 0.1632], ["Bi", "2a", 0, 0, 0.5276], ["Bi", "2a", 0, 0, 0.8023], ["O", "2a", 0, 0, 0.144]], "relaxed_in": "r²SCAN+rVV10", "starting_structure": "a calculated one from the Materials Project"}, "ground_state": {"method": "r²SCAN+rVV10", "program": "our DFT code", "energy_above_hull_meV_per_atom": 0, "magnetic_order": "none"}, "notes_on_the_results": {"notes": ["Aligned by the mean electrostatic potential, HSE06's valence-band top lies 0.18 eV below r²SCAN+rVV10's, and its conduction-band bottom 0.12 eV above r²SCAN+rVV10's, whose gap is 0.78 eV with the supercell's settings. These values leave out spin–orbit coupling, which narrows the ground state's gap by 0.52 eV. Unless it is said below, a deep level stays put while those edges move, so its depth changes by that edge's shift.", "The level (0/−1) isn't given: a further hole may well be held like the one before it, but this method can't show how deeply. At the level (−1/−2) the hole is localised on a pair of Bi that were 5.12 Å apart, though it is at the point of spreading. Its energy is taken from the orbital that it empties, in the distorted cell with that orbital filled, since r²SCAN would spread it out, and moves with the valence-band top from r²SCAN to HSE06. In our tests holes that spread this far over their neighbours came out 0.2 to 0.3 eV too deep in a cell of the usual size. So this acceptor may really be shallow. It isn't known whether the defect can turn positive.", "At a charge of −2, its 2 nearest O (at first 2.65 Å away) move about 0.15 Å outwards. At a charge of −1 the defect has the localised hole. It is shared by two Bi, which close from 5.12 to 4.99 Å and hold 28% of its orbital each.", "These further numbers aren't settled. By r²SCAN+rVV10's own states, at +2, +1, 0, −1 and −2, without the trapped one, (0/−1) lies 0.28 eV inside the valence band. A carrier in a wide orbital is counted from its band edge there, and moves with it from r²SCAN to HSE06. The energy of so spread a hole depends on the cell. At its one k-point, the perfect crystal's highest filled level lies 0.37 eV below the valence-band top. The distortion that traps the hole costs 0.31 eV, so that its light would peak at 0.68 eV.", "These numbers aren't settled, and are only for information. With the Fermi level at the valence-band top, the formation energy came out at 1.60 eV or less at a charge of 0. A bound isn't a run's energy, but that of the next charge with a weakly bound carrier added.", "With the Fermi level at the valence-band top, the formation energy is 2.42 eV at a charge of +2 and 2.80 eV at +1. By these runs those charges are never stable, and in a larger cell the defect may not keep them.", "O₂ is taken as no richer than at 1000 K and 1 bar, and all else is at 0 K. With the Fermi level less than 0.22 eV below the conduction-band bottom its energy is below zero, so it would form until it had pushed the Fermi level back."]}, "run_times": {"this_property": ["Our DFT code, r²SCAN single point, 2 runs (7 atoms): 6 s (36 k-points) and 18 s (147 k-points) on 4 vCPUs (Intel Xeon).", "Our DFT code, r²SCAN single point with band energies, 2 runs (7 atoms, 100 k-points): 8 s (bands at 3 k-points) and 15 s (bands at 59 k-points) on 4 vCPUs.", "Our DFT code, HSE06 single point with band energies (7 atoms, 75 k-points, bands at 1 k-point): 65 s on 16 vCPUs (AMD EPYC).", "Our DFT code, r²SCAN single point with band energies (7 atoms, 64 k-points, bands at 4 k-points): 9 s on 4 vCPUs (AMD EPYC).", "Our DFT code, r²SCAN DFPT Γ-point phonons, permittivity and Born charges with their ground state (7 atoms, 100 k-points, 600-point k-mesh for the density and further k-points of its own for the field's response): 52 s on 16 vCPUs (AMD EPYC).", "pydefect, finite-size charge corrections, 27 runs: 2 to 9 s each on 4 vCPUs, summing to 83 s.", "Its runs, timed or not, include those on the perfect crystal, and any on an element, but not those behind its hull of competing phases."]}}